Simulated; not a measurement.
{"formula": "NdScO3", "space_group": "Pnma", "property": "each d shell's own U and V, and the gap and moments with them", "method": {"name": "linear response for U and V, starting from the crystal as relaxed in r²SCAN", "program": "dft", "settings": {"element": "Sc"}, "run_in": "PBEsol+U+V", "as_run": ["The DFT code calculated U and V by linear response in PBEsol, without spin and with no atom moved, and repeated that until they were self-consistent."], "by_quantity": ["band gap: PBEsol with its own U and V"], "in_general": "U, the repulsion within a d shell, and V, that with the ligands' p shells, come from their occupations' response to shifted levels, self-consistently in PBEsol, on the ground state's structure and magnetic order. A U belongs to its functional and orbitals, here the 2+ ions'. Gaps missed measured ones by 0.7 eV on average. A 3d oxide's valence top can be falsely O p, as in LiCoO₂. The DFT code calculates the states, their responses and each U and V. Our own scripts take means, gaps and orbitals' shares from its outputs, and the middle of any V that it gives only as a range.", "caveats": ["U and V are calculated, but the orbitals on which they act were chosen here partly for giving gaps nearer to some measured ones, perhaps including this crystal's.", "Our PAW files hold the 4f electrons of Nd in the core, as those of a trivalent ion, so its 4f moments and levels are left out unless a method treats that shell by name."]}, "notes": ["The DFT code calculated U and V by linear response in PBEsol, without spin and with no atom moved, and repeated that until they were self-consistent."], "values": {"mean_U_by_linear_response_in_eV": 4.59, "mean_V_to_the_ligands_by_linear_response_in_eV": 0.83, "band_gap_by_PBEsol+U+V_in_eV": 4.93, "largest_moment_of_an_atom_by_PBEsol+U+V_in_μB": 0, "d_share_of_the_valence-band_top_by_PBEsol+U+V_in_%": 1}, "structure": {"cell": {"a": 5.8, "b": 8.02, "c": 5.579}, "sites": [["Nd", "4c", 0.0562, 0.25, 0.4844], ["Sc", "4a", 0, 0, 0], ["O", "4c", 0.4602, 0.25, 0.6081], ["O", "8d", 0.2002, 0.5572, 0.6991]], "relaxed_in": "r²SCAN", "starting_structure": "a measured one from the Crystallography Open Database"}, "notes_on_the_results": {"notes": ["U: Sc 4.59 eV. V: Sc–O 0.83 eV at 2.09 to 2.11 Å.", "Raising the d levels of one Sc atom drives electrons out of its shell at 0.180 per eV with the potential held, and at 0.102 once the other electrons have responded. U is roughly the difference of those two rates' reciprocals.", "Occupations of the natural d orbitals, out of 1: Sc, 1.14 electrons, 0.18 × 2, 0.07 × 3 of each spin.", "Band gap: U and V give 4.93 eV, the same U alone gives 4.88 eV, and plain PBEsol gives 4.33 eV.", "Within 0.3 eV of the k-mesh's band edges, the valence band is 94% O p, and the conduction band 24% Sc d, 4% O p and 72% other orbitals. Here d is counted on the 2+ ions' orbitals, and the other orbitals are all the rest, such as s bands and the other cations' empty shells."]}, "run_times": {"this_calculation": ["PBEsol+U+V self-consistent Hubbard parameters by DFPT with ground states and bands (20 atoms, 2×2×2 k-mesh, 2-point q-mesh): 89 s on 16 vCPUs (AMD EPYC)."]}}